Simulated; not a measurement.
{"formula": "Zr2(PO4)2(SO4)", "space_group": "Cc", "property": "refractive index and optical absorption", "method": {"name": "r²SCAN by independent particles, moved to HSE06's gap, without excitons, local fields, phonons or spin–orbit coupling", "program": "dft", "known_error": "In our tests on 54 crystals with direct gaps over 1.2 eV, it missed the refractive index measured below the gap by 3% on average, while Abbe numbers were about a quarter too high, and absorption near the edge was often only half the measured."}, "notes": ["The onsets share the error of HSE06's gap. In our tests on 19 crystals other than halides to which it gave over 6 eV, HSE06 missed the measured gap, mostly an edge of absorption, by 0.65 eV on average, and was usually too narrow.", "Coordinates of k are in the reciprocal axes of the conventional cell.", "The remaining notes are on the crystal's structure and ground state.", "The gap in r²SCAN is typically 20 to 30% too narrow, by our tests."], "structure": {"cell": {"a": 15.466, "b": 8.898, "c": 9.216, "beta": 124.3}, "sites": [["Zr", "4a", 0, 0.2393, 0], ["Zr", "4a", 0.2169, 0.2518, 0.6483], ["P", "4a", 0.1085, 0.033, 0.8243], ["P", "4a", 0.2477, 0.3913, 0.3254], ["S", "4a", 0.4648, 0.1057, 0.8234], ["O", "4a", 0.0387, 0.1336, 0.853], ["O", "4a", 0.0355, 0.0635, 0.1614], ["O", "4a", 0.0579, 0.3274, 0.4793], ["O", "4a", 0.1487, 0.3231, 0.1654], ["O", "4a", 0.1763, 0.0676, 0.4838], ["O", "4a", 0.1766, 0.1316, 0.7917], ["O", "4a", 0.248, 0.3662, 0.4901], ["O", "4a", 0.2494, 0.4394, 0.7962], ["O", "4a", 0.3449, 0.3175, 0.3511], ["O", "4a", 0.3729, 0.1762, 0.8057], ["O", "4a", 0.4616, 0.0566, 0.348], ["O", "4a", 0.4633, 0.1311, 0.6653]], "relaxed_in": "r²SCAN", "starting_structure": "a calculated one from the Materials Project"}, "values": {"refractive_index_at_long_wavelengths": 1.64, "electronic_permittivity": 2.68, "refractive_index_at_589_nm": 1.66, "refractive_index_at_589_nm_by_polarisation": {"at 53° from a": 1.65, "along b": 1.66, "at 19° from c": 1.66}, "birefringence_at_long_wavelengths": 0.014, "birefringence_at_589_nm": 0.015, "abbe_number": 46, "onset_of_direct_absorption_at_1_per_μm_eV": 6.23, "onset_above_band_gap_eV": 0.06, "onset_of_direct_absorption_at_10_per_μm_eV": 6.48, "direct_absorption_at_589_nm_per_μm": 0, "efficiency_of_an_ideal_solar_cell_0.5_μm_thick_by_direct_absorption_percent": 0.0}, "ground_state": {"method": "r²SCAN", "program": "dft", "energy_above_hull_meV_per_atom": 0, "magnetic_order": "none"}, "notes_on_the_results": {"notes": ["Every transition is moved up by 1.19 eV, which makes the least direct gap 6.21 eV, as in HSE06. The band gap in HSE06 is 6.17 eV, and without phonons nothing is absorbed between the two.", "The transition across r²SCAN's least direct gap, at a point near k = (0.08, 0.28, 0), is weak: its Kane energy 2|p|²/m is 0.02 eV, as a mean over polarisations. The first transition at that point whose mean Kane energy is 1 eV or more lies 0.64 eV higher.", "Some polarisation reaches 1 per μm at 6.21 eV, and at 6.37 eV all of them do, a spread of 0.16 eV. The first polarisation lies along c and the last perpendicular to the bc plane, 88° apart.", "Up to 13 eV, the mean ε₂, smoothed, has peaks of 3.3 at 7.4 eV, 1.8 at 8.5 eV and 2.5 at 12.4 eV."]}, "run_times": {"this_property": ["HSE06 single point with band energies (34 atoms, 16 k-points, bands at 6 k-points): 83 s on 16 vCPUs (AMD EPYC).", "r²SCAN single point with independent-particle optics, 2 runs (34 atoms, 36 k-points): 50 s (1 k-point for the optics, 87 empty bands) and 6.8 min (129 empty bands) on 16 vCPUs (AMD EPYC).", "Together these used 2.4 vCPU-hours."]}}